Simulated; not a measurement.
{"formula": "Sc3ZrNi4", "space_group": "R-3m", "property": "Bader charges", "method": {"name": "r²SCAN, with Bader's analysis of the density", "program": "our DFT code", "known_error": "In our tests on over 100 crystals, our DFT code's and VASP's mean charges of an element differed by 0.01 e in the median, and by about 0.3 e at most, in perchlorates, where our DFT code's match a calculation with all the electrons."}, "notes": ["Sites are numbered by element in the order of the structure's list, and are given only where an element's atoms differ by 0.05 e or more.", "A Bader charge is not an oxidation state: in a salt it's usually smaller, and in an alloy it also counts how the atoms share the space.", "Our own script averages the atoms' charges, and gives any maximum of the density on a bond between two like atoms of a non-metal or metalloid to those atoms.", "Electrons between the atoms, as in an electride, count as an atom's unless the density has a maximum there."], "structure": {"cell": {"a": 4.47, "c": 21.933}, "sites": [["Sc", "3a", 0, 0, 0], ["Sc", "6c", 0, 0, 0.2525], ["Zr", "3b", 0, 0, 0.5], ["Ni", "6c", 0, 0, 0.1283], ["Ni", "6c", 0, 0, 0.3778]], "relaxed_in": "r²SCAN", "starting_structure": "a calculated one from the Alexandria database"}, "values": {"mean_charges_e": {"Sc": 1.49, "Zr": 1.4, "Ni": -1.47}, "charges_of_unlike_sites_e": {"Ni1": -1.39, "Ni2": -1.55}, "mean_basin_volumes_Å3": {"Sc": 10.9, "Zr": 14.3, "Ni": 19.9}}, "ground_state": {"method": "r²SCAN", "program": "our DFT code", "energy_above_hull_meV_per_atom": 23, "magnetic_order": "none"}, "run_times": {"this_property": ["Our DFT code, r²SCAN single point with Bader charges (8 atoms, 864 k-points): 46 s on 4 vCPUs (Intel Xeon)."]}}